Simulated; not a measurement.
{"formula": "KCuF3", "space_group": "I4/mcm", "property": "relaxed structure and ground state", "method": {"name": "LAK", "program": "VASP 6.6.1", "in_general": "The crystal is relaxed with density functional theory in VASP, a plane-wave PAW code, using LAK, a meta-GGA functional, with spin. DFT starts from a learned potential's guess (PET-MAD or PET-OMat) where that lies near the starting structure, and from the starting structure too where the guess goes far. A few collinear magnetic orders are tried wherever a moment survives, and the relaxation keeps the starting symmetry unless such an order lowers it. All this is at 0 K, for perfectly ordered crystals, without zero-point energy, spin–orbit coupling, a Hubbard U or long-range dispersion forces. VASP gives the energies, forces and stresses, and our own optimiser moves the atoms and the cell, with the stress corrected for the finite cutoff."}, "values": {"volume_Å3_per_atom": 13.39, "density_g_per_cm3": 3.96, "formation_energy_eV_per_atom": -2.575, "band_gap_eV": 1.49, "least_direct_gap_eV": 1.56, "magnetic_order": "antiferromagnetic", "net_spin_moment_μB_per_formula_unit": 0.0, "largest_atomic_spin_moment_μB": 0.77}, "structure": {"cell": {"a": 5.831, "c": 7.873}, "sites": [["K", "4a", 0, 0, 0.25], ["Cu", "4d", 0, 0.5, 0], ["F", "4b", 0, 0.5, 0.25], ["F", "8h", 0.2306, 0.7306, 0]], "relaxed_in": "LAK", "starting_structure": "a measured one from the Crystallography Open Database", "before_relaxation": {"space_group": "I4/mcm", "cell": {"a": 5.86, "c": 7.853}, "sites": [["K", "4a", 0, 0, 0.25], ["Cu", "4d", 0, 0.5, 0], ["F", "4b", 0, 0.5, 0.25], ["F", "8h", 0.223, 0.723, 0]]}}, "measured": ["Measured at an unlisted temperature: a = 5.860 Å and c = 7.853 Å (Physics and Chemistry of Minerals 23, 141, 1996; COD 9006349). The relaxed volume is 0.7% smaller. In the measured cell, the relaxed fractional coordinates put every atom within 0.07 Å of its measured place."], "notes_on_the_results": {"notes": ["Relaxed KCuF₃: space group I4/mcm, 10 atoms in the primitive cell, 13.39 Å³ per atom, 3.96 g/cm³", "Neighbours: K has 12 F (8 at 2.85 and 4 at 2.92 Å) [KF₁₂ cuboctahedron]. Cu has 6 F (2 at 1.90, 2 at 1.97 and 2 at 2.22 Å) [CuF₆ octahedron, uneven bonds]. F1 has 2 Cu at 1.97 Å (180° apart) and 4 K at 2.92 Å. F2 has 2 Cu at 1.90 and 2.22 Å (180° apart) and 4 K at 2.85 Å. The shortest K–Cu distance is 3.52 Å, K–K 3.94 Å and Cu–Cu 3.94 Å.", "Formation energy: −2.575 eV per atom, from bcc K (space group Im-3m), fcc Cu (space group Fm-3m) and F₂ molecules.", "Magnetism: antiferromagnetic, with no net moment. Spins are opposed in all of the Cu–Cu pairs at 3.94 Å and in none at 4.12 Å. The spins form alternating (001) layers, 3.9 Å apart. The pairs that F bridges at over 140° are Cu–F–Cu at 3.94 Å (180°), all opposed; and Cu–F–Cu at 4.12 Å (180°), all parallel. The moments within atomic spheres, whose radii are about 0.4 of each atom's shortest bond and so grow with it, are Cu ±0.77, F2 ±0.06 μB.", "This is the lowest state found from eight collinear starts. On the structure relaxed from parallel spins, rougher runs with fewer k-points give the states these energies in meV per Cu, by the share of Cu–Cu pairs that are opposed: this order (all at 3.98 Å and none at 4.10 Å), −33; all at 3.98 Å and half at 4.10 Å, −18.0; half at 3.98 Å and half at 4.10 Å, −11.0; all at 3.98 Å and all at 4.10 Å, −10.9; parallel, 0. With each relaxed and with the full k-points, this state lies 42 meV per Cu below parallel spins. The list leaves out further states, from +6.7 up.", "Band gap (LAK): 1.49 eV, indirect. The least direct gap is 1.56 eV. That is in the zone of the magnetic cell, which is twice as large as the crystal's primitive cell and folds its bands."]}, "run_times": {"this_calculation": ["VASP, LAK single point, 11 runs: from 64 s (10 atoms, 75 k-points, light settings) to 8.1 min (20 atoms, 32 k-points, spin-polarised, light settings) on 4 vCPUs (AMD EPYC), summing to 53 min.", "VASP, LAK single point (20 atoms, 72 k-points, spin-polarised): 4.6 min on 16 vCPUs (AMD EPYC).", "The learned potential PET-OMat, finite-difference Hessian to precondition DFT's relaxation, 3 runs: from 10 s (10 atoms) to 12 s (20 atoms) on 4 vCPUs (AMD EPYC), summing to 33 s.", "VASP, LAK relaxation, 3 runs (spin-polarised): from 3.4 min (10 atoms, 144 k-points, 3 steps) to 14 min (20 atoms, 36 k-points, 5 steps) on 16 vCPUs, summing to 22 min.", "VASP, LAK single point with band energies (20 atoms, 72 k-points, bands at 77 k-points, spin-polarised): 15 min on 16 vCPUs (AMD EPYC).", "Together these used 14 vCPU-hours."]}}